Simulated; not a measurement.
{"formula": "BaMg2In3", "space_group": "Cmcm", "property": "Bader charges", "method": {"name": "r²SCAN, with Bader's analysis of the density", "program": "our DFT code", "known_error": "In our tests on over 100 crystals, our DFT code's and VASP's mean charges of an element differed by 0.01 e in the median, and by about 0.3 e at most, in perchlorates, where our DFT code's match a calculation with all the electrons."}, "notes": ["Sites are numbered by element in the order of the structure's list, and are given only where an element's atoms differ by 0.05 e or more.", "A Bader charge is not an oxidation state: in a salt it's usually smaller, and in an alloy it also counts how the atoms share the space.", "Our own script averages the atoms' charges, and gives any maximum of the density on a bond between two like atoms of a non-metal or metalloid to those atoms.", "Electrons between the atoms, as in an electride, count as an atom's unless the density has a maximum there."], "values": {"mean_charges_e": {"Ba": 1.22, "Mg": 1.4, "In": -1.34}, "charges_of_unlike_sites_e": {"In1": -1.0, "In2": -1.51}, "mean_basin_volumes_Å3": {"Ba": 32.6, "Mg": 8.6, "In": 41.1}}, "structure": {"cell": {"a": 11.922, "b": 9.545, "c": 6.087}, "sites": [["Ba", "4c", 0, 0.1739, 0.25], ["Mg", "8e", 0.2835, 0, 0], ["In", "4c", 0, 0.5543, 0.25], ["In", "8g", 0.1826, 0.7743, 0.25]], "relaxed_in": "r²SCAN", "starting_structure": "a calculated one from the Alexandria database"}, "ground_state": {"method": "r²SCAN", "program": "our DFT code", "energy_above_hull_meV_per_atom": 91, "magnetic_order": "none"}, "run_times": {"this_property": ["Our DFT code, r²SCAN single point with Bader charges (12 atoms, 288 k-points): 16 s on 16 vCPUs (AMD EPYC)."]}}